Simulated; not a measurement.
{"formula": "SiO2", "space_group": "P3_221", "property": "lattice thermal conductivity", "of": {"temperature_K": 600}, "method": {"name": "the phonons' Boltzmann equation with three-phonon, four-phonon and isotope scattering, and wave-like tunnelling between branches, on forces from r²SCAN", "program": "The DFT code, phono3py 4.13 and FourPhonon 1.3, with our own scripts for the force constants", "known_error": "In our test of r²SCAN near 300 K on 7 crystals with such strongly damped phonons, it was typically a factor of 1.4 from the measured value, and mostly too low."}, "notes": ["The conductivity is a mean over directions, for the perfect lattice as it is at 0 K, whether or not that survives to this temperature.", "The force constants were fitted to the forces in 158 randomly displaced supercells, with Born charges found by perturbation theory with r²SCAN.", "The strongest bonds set the cubic forces' share, which says little of a loosely held atom.", "The carriers' medians are weighted by the heat that each mode carries, and that of the free path needn't be the product of the other two. These medians follow whichever modes still carry the heat, so more scattering can raise them.", "Branches are counted from the lowest at each wavevector.", "The phonons' mesh has 1,089 wavevectors, and a listed mode's share of the heat is that of all its equivalent wavevectors together. The modes nearest Γ also stand for the longer waves that the mesh misses, so their shares, and those of the lowest frequencies, depend on the mesh. The four-phonon rates are sampled at random, so the lifetime and share of a mode that is scattered mostly that way can be far off.", "Tunnelling between branches is in the conductivity, and is left out of the shares of the heat and of the medians. Tunnelling isn't calculated again for any figure in grains, with one isotope or without four-phonon scattering.", "The grains' walls are taken to scatter every phonon.", "Wavevectors q are in the reciprocal axes of the conventional cell.", "The remaining notes are on the crystal's structure and ground state.", "The gap in r²SCAN is typically 20 to 30% too narrow, by our tests."], "caution": "Some of these results are doubtful; see the notes after them.", "values": {"conductivity_W_per_m_K": 3.2, "conductivity_by_axis_W_per_m_K": {"a": 2.8, "b": 2.8, "c": 4.2}, "isotopically_pure_conductivity_W_per_m_K": 3.2, "conductivity_in_100_nm_grains_W_per_m_K": 3.0, "lattice_thermal_diffusivity_mm2_per_s": 1.2, "isochoric_heat_capacity_MJ_per_m3_K": 2.72, "heat_carriers": {"median_free_path_nm": 2.1, "median_speed_km_per_s": 3.4, "median_lifetime_ps": 0.7, "percent_of_heat_capacity_that_carries_half_the_heat": 5.7}, "frequency_below_which_heat_is_carried_cm-1": {"50%": 140, "90%": 464}, "percent_of_heat_by_frequency_cm-1": {"0 to 100": 42, "100 to 200": 20, "200 to 300": 12, "300 to 400": 12, "400 to 500": 4, "500 to 600": 2, "600 to 700": 3, "over 700": 4}, "percent_of_heat_by_branch": {"1": 10, "2": 23, "3": 17, "4": 7, "5": 6, "6": 3, "7 to 27": 34}, "modes_that_carry_the_most_heat": [{"branch": 3, "at": "q = (1/11, 0, 0)", "equivalent_wavevectors": 6, "frequency_cm-1": 41, "speed_km_per_s": 6.3, "lifetime_ps": 7.2, "percent_of_heat": 4.2}, {"branch": 2, "at": "q = (1/11, 0, 0)", "equivalent_wavevectors": 6, "frequency_cm-1": 30, "speed_km_per_s": 5.3, "lifetime_ps": 8.3, "percent_of_heat": 3.5}, {"branch": 2, "at": "q = (1/11, 0, 1/9)", "equivalent_wavevectors": 6, "frequency_cm-1": 41, "speed_km_per_s": 4.7, "lifetime_ps": 9.9, "percent_of_heat": 2.8}, {"branch": 2, "at": "q = (0, 1/11, 1/9)", "equivalent_wavevectors": 6, "frequency_cm-1": 48, "speed_km_per_s": 4.7, "lifetime_ps": 7.0, "percent_of_heat": 2.0}, {"branch": 1, "at": "q = (1/11, 0, 0)", "equivalent_wavevectors": 6, "frequency_cm-1": 26, "speed_km_per_s": 3.5, "lifetime_ps": 11, "percent_of_heat": 1.9}, {"branch": 3, "at": "q = (1/11, 0, 1/9)", "equivalent_wavevectors": 6, "frequency_cm-1": 67, "speed_km_per_s": 6.2, "lifetime_ps": 2.9, "percent_of_heat": 1.4}, {"branch": 2, "at": "q = (0, 0, 1/9)", "equivalent_wavevectors": 2, "frequency_cm-1": 37, "speed_km_per_s": 5.7, "lifetime_ps": 8.3, "percent_of_heat": 1.4}, {"branch": 2, "at": "q = (1/11, 0, 2/9)", "equivalent_wavevectors": 6, "frequency_cm-1": 69, "speed_km_per_s": 4.8, "lifetime_ps": 5.4, "percent_of_heat": 1.2}], "heat_capacity_weighted_anharmonic_linewidth_percent_of_frequency": 4.3, "that_linewidth_without_four_phonon_scattering_percent": 2.6, "cubic_forces_at_classical_thermal_displacements_percent_of_harmonic": 17, "four_phonon_percent_of_heat_carrying_phonons_scattering": 36, "tunnelling_percent_of_conductivity": 24}, "structure": {"cell": {"a": 4.922, "c": 5.417}, "sites": [["Si", "3a", 0.4692, 0, "2/3"], ["O", "6c", 0.1446, 0.7313, 0.5485]], "relaxed_in": "r²SCAN", "starting_structure": "a measured one from the Crystallography Open Database"}, "measured": ["The measured thermal conductivity of the lattice is 10.5 W/(m K), along c, at room temperature, by beam-offset frequency-domain thermoreflectance, on a single crystal (Tang and Dames, arXiv:2007.12984, 2020).", "The measured thermal conductivity of the lattice is 6.2 W/(m K), in the basal plane, at room temperature, by beam-offset frequency-domain thermoreflectance, on a single crystal (Tang and Dames, arXiv:2007.12984, 2020).", "Defects scatter too, so a real sample's value tends to lie below a perfect crystal's."], "ground_state": {"method": "r²SCAN", "program": "dft", "energy_above_hull_meV_per_atom": 0, "magnetic_order": "none"}, "notes_on_the_results": {"notes": ["The conductivity would be 60% higher without four-phonon scattering, and 1% lower in the relaxation-time approximation.", "Our own correction for the longest sound waves, which phono3py's mesh samples poorly, gives 6% of the conductivity.", "At 600 K its phonons are strongly damped. Heat then also shifts their frequencies, which is left out, and can change the value by a third or more.", "A separate calculation of its harmonic spectrum, by frozen waves, found no imaginary mode at its own wavevectors."]}, "run_times": {"this_property": ["Drawing of randomly displaced supercells: 2 s on 4 vCPUs (AMD EPYC).", "r²SCAN single point, 160 runs: from 4 s (27 atoms, 9 k-points) to 21 s (45 atoms, 6 k-points) on 4 vCPUs, summing to 30 min.", "r²SCAN single point, 2 runs (45 atoms, 12 k-points): 7 to 8 s each on 16 vCPUs.", "r²SCAN DFPT permittivity and Born charges with their ground state (9 atoms, 5×5×5 k-mesh): 10 s on 16 vCPUs (AMD EPYC).", "phono3py and FourPhonon, phonon Boltzmann transport with three-phonon scattering and randomly sampled four-phonon processes, after a fit of force constants to given forces (9 atoms, 1,089 three-phonon q-points): 3.8 min on 16 vCPUs (AMD EPYC).", "Together these used 3.1 vCPU-hours."]}}